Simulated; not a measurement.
{"formula": "Ba3MgIrO6", "space_group": "R-3c", "property": "refractive index and optical absorption", "method": {"name": "r²SCAN by independent particles, moved to HSE06's gap, without excitons, local fields, phonons or spin–orbit coupling", "program": "The DFT code (and the DFT code for the ground state's spin–orbit coupling)", "known_error": "We have no test on magnets, and in our tests on 54 other crystals with direct gaps over 1.2 eV, it missed the refractive index measured below the gap by 3% on average."}, "notes": ["Spin–orbit coupling, which is left out, may change the gap and this spectrum.", "The onsets share the error of HSE06's gap. In our one test on a magnet of a 4d or 5d metal HSE06's gap was about 2 eV wider than the measured one, and in 44 magnetic insulators of 3d metals it missed by 0.7 eV on average.", "Coordinates of k are in the reciprocal axes of the conventional cell.", "The remaining notes are on the crystal's structure and ground state.", "The ground state's two gaps alone don't show whether spin–orbit coupling has inverted the bands.", "The magnetic orders were compared without spin–orbit coupling, which is strong on Ir, and can change which is lowest.", "r²SCAN can choose the wrong magnetic order, or give one to a crystal that really has none."], "caution": "Some of these results are doubtful; see the notes after them.", "values": {"refractive_index_at_long_wavelengths": 2.31, "electronic_permittivity": 5.4, "refractive_index_at_589_nm": 1.32, "refractive_index_at_589_nm_by_polarisation": {"across c": 1.84, "along c": 0.27}, "birefringence_at_long_wavelengths": 0.471, "birefringence_at_589_nm": 1.618, "abbe_number": null, "onset_of_direct_absorption_at_1_per_μm_eV": 1.58, "onset_above_band_gap_eV": 0.12, "onset_of_direct_absorption_at_10_per_μm_eV": 1.69, "direct_absorption_at_589_nm_per_μm": 15, "efficiency_of_an_ideal_solar_cell_0.5_μm_thick_by_direct_absorption_percent": 18.6}, "structure": {"cell": {"a": 10.167, "c": 11.336}, "sites": [["Ba", "18e", 0.3632, 0, 0.25], ["Mg", "6a", 0, 0, 0.25], ["Ir", "6b", 0, 0, 0], ["O", "36f", 0.0172, 0.1615, 0.3845]], "relaxed_in": "r²SCAN", "starting_structure": "a guess, made by putting other elements into another crystal's structure, and relaxing or resizing it with learned potentials"}, "ground_state": {"method": "r²SCAN", "program": "The DFT code, and the DFT code for spin–orbit coupling, in r²SCAN's locally collinear form", "energy_above_hull_meV_per_atom": 0, "magnetic_order": "ferromagnetic"}, "notes_on_the_results": {"notes": ["Every transition is moved up by 1.23 eV, which makes the least direct gap 1.48 eV, as in HSE06. That is also its band gap, to within 0.02 eV.", "The transition across r²SCAN's least direct gap, at the zone-boundary point k = (0.5, 0.5, 0), is forbidden or nearly so: its Kane energy 2|p|²/m is under 0.01 eV. No transition at that point up to 3.0 eV higher has a mean Kane energy of 1 eV.", "The polarisations' onsets lie close together: their spread, from where one reaches 1 per μm to where all do, is 0.05 eV.", "Up to 8 eV, the mean ε₂, smoothed, has peaks of 8.9 at 1.8 eV, 1.2 at 3.7 eV, 1.8 at 4.8 eV and 5.6 at 6.8 eV.", "Light of 589 nm lies above the direct gap, so the index there is the real part of a complex one, which we haven't tested and which can change fast with the wavelength. The mean index doesn't rise from 656 nm to 486, where it is 2.08 and 1.88, so it has no Abbe number.", "The mean indices, the absorption, its onsets and the efficiency are from n and k averaged over the three principal polarisations, whose permittivities are the eigenvalues of the complex tensor. The electronic permittivity is the mean of those eigenvalues in the static limit, and so needn't be the mean index squared. At 589 nm the three polarisations have indices of 0.27, 1.79 and 1.89, and coefficients 4πk/λ of 44, 1.3 and 1.3 per μm. The calculated state has less symmetry than the space group, so the principal polarisations aren't those that the space group singles out, and this spectrum is that of one domain. A figure across c is from ε averaged over that plane. Where the polarisations differ much, a real film or powder can be far from their mean, depending on its grains' size and orientation. For the first polarisation, ε₁ is negative, and a flat face would reflect 81% of the light, so the coefficient says how fast light dies away inside the crystal, and not how much of a beam is absorbed. Strong transitions at lower photon energies push at least one polarisation's ε₁ near or below zero there. Local fields and those transitions' lifetimes would move and weaken that resonance, so the values at this wavelength are only rough.", "Sunlight (AM1.5G) offers 30.5 mA/cm² above the band gap of 1.46 eV, of which a film 500 nm thick on a mirror, with no reflection at its front, absorbs 17.6. With only the radiative loss of a perfect absorber with that gap, a film's efficiency would be 18.6%. That is as uncertain as the absorption near the edge.", "At photon energies where a polarisation has a negative ε₁ and an ε₂ under 0.05, it reflects light and hardly absorbs it, so its k counts as zero in the absorption, the onsets and the efficiency.", "The shift exceeds the gap that it corrects, so the strength of the absorption near the edge is uncertain. Where that absorption is strong, the index is uncertain too, even at long wavelengths. In a magnet one shift for all transitions is crude, and those within an ion's own shell, which colour many such crystals, are missing. Its magnetic order, with its orbitals, has less symmetry than the given structure, and so adds to any difference between polarisations. Domains, or warmth, would average that part out. If p, d or f levels of Ir form a band edge, spin–orbit coupling mixes them, which can brighten a weak or forbidden transition, though not one that parity forbids.", "The order of its orbitals, or a slight distortion, splits polarisations that the given structure makes alike, so the spread of the onsets is unsure, and the birefringence may owe something to that order.", "HSE06 can hold up moments and open a false gap in a compound of a 4d or 5d metal that is really a metal, as many ruthenates and molybdates are.", "The remaining notes are on the crystal's structure and ground state.", "A distortion to a lower symmetry strains the crystal by up to 0.9% and shifts atoms by up to 0.05 Å, which is averaged out in the structure that is given.", "Without a U, the gap in r²SCAN of a compound with moments on an open d shell can be several times too narrow.", "Spin–orbit coupling takes the ground state's largest spin moment from 0.47 to 0.16 μB.", "The two runs' gaps are 0.38 eV with the coupling and 0.21 eV without it. The gap with the coupling is given as it stands, so its difference from the ground state's own gap includes the change of PAW data. With the coupling, single spins ended up to 43° from their starting order and axis, so its changes include that.", "With spin–orbit coupling, Ir's spin density can point many ways within each atom, and r²SCAN has no unique form for that. The run with it takes the locally collinear form, which follows the spin's direction at each point. The gap and Ir's spin can depend strongly on that choice, and on the code. The projected form, which is the DFT code's default and takes only the spin along one axis, tends to give narrower gaps, and the multicollinear form wider ones. None is known to be the most accurate."]}, "run_times": {"this_property": ["HSE06 single point with band energies (22 atoms, 3×3×3 k-mesh, bands at 6 k-points, spin-polarised): 90 s on 16 vCPUs (AMD EPYC).", "r²SCAN single point with independent-particle optics, 2 runs (22 atoms, 120 k-points, spin-polarised): 51 s (1 k-point for the optics, 66 empty bands) and 28 min (111 empty bands) on 16 vCPUs (AMD EPYC).", "Together these used 8.0 vCPU-hours."]}}